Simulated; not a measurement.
{"formula": "Ba2PdBi2", "space_group": "C2/m", "property": "electric field gradients and quadrupole couplings", "method": {"name": "r²SCAN+rVV10", "program": "our DFT code", "known_error": "In our tests on 74 crystals, 83 quadrupole couplings of various elements lay typically 10% from the measured ones, and within 25% four times in five, though small ones can be far off."}, "notes": ["The gradients are for atoms at rest. Vzz is the tensor's principal value of largest size. A coupling is the size of eQVzz/h, for the isotope's tabulated quadrupole moment Q (Stone, IAEA, INDC(NDS)-0833, 2021, and for Bi arXiv:2503.19488). A site's number counts its element's sites in the structure's order. The gradients are calculated with harder PAW data than usual, which can change the gradients at elements other than Bi by about a tenth.", "Spin–orbit coupling is left out, which can move the gradients at and beside Bi. In our tests it moved some heavy elements' by next to nothing, and Bi's in Bi₂Se₃ by over half.", "The gradient at Pd is what is left of large parts that cancel. In our repeats of gradients over 0.3 × 10²¹ V/m² that passed our other checks, our DFT code's and VASP's sizes differed by over a quarter at 3 of 36 sites of Pd and 12 of 55 of Pt."], "caution": "Some of these results are doubtful; see the notes after them.", "structure": {"cell": {"a": 12.256, "b": 5.028, "c": 12.381, "beta": 118.72}, "sites": [["Ba", "4i", 0.0084, 0, 0.3389], ["Ba", "4i", 0.1892, 0, 0.1194], ["Pd", "4i", 0.2746, 0, 0.6485], ["Bi", "4i", 0.3409, 0, 0.4463], ["Bi", "4i", 0.4923, 0, 0.1271]], "relaxed_in": "r²SCAN+rVV10", "starting_structure": "a calculated one from the Alexandria database"}, "values": {"sites": {"Ba1": {"Vzz_1e21_V_per_m2": 4.4, "asymmetry": 0.11, "isotope": "137Ba", "quadrupole_coupling_size_MHz": 25.1, "highest_NQR_line_MHz": 12.6}, "Ba2": {"Vzz_1e21_V_per_m2": -3.95, "asymmetry": 0.44, "isotope": "137Ba", "quadrupole_coupling_size_MHz": 22.5, "highest_NQR_line_MHz": 11.6}, "Pd": {"Vzz_1e21_V_per_m2": 3.11, "asymmetry": 0.05, "isotope": "105Pd", "quadrupole_coupling_size_MHz": 49.7, "highest_NQR_line_MHz": 14.9}, "Bi1": {"Vzz_1e21_V_per_m2": 61.1, "asymmetry": 0.41, "Vzz_axis": "along a", "isotope": "209Bi", "quadrupole_coupling_size_MHz": 623, "highest_NQR_line_MHz": 102}, "Bi2": {"Vzz_1e21_V_per_m2": 79.1, "asymmetry": 0.33, "Vzz_axis": "along c", "isotope": "209Bi", "quadrupole_coupling_size_MHz": 807, "highest_NQR_line_MHz": 133}}}, "ground_state": {"method": "r²SCAN+rVV10", "program": "our DFT code", "energy_above_hull_meV_per_atom": 57, "magnetic_order": "none"}, "notes_on_the_results": {"notes": ["By Löwdin's projections, Bi1's p orbital along the axis of Vzz holds 0.99 electrons, and the two across it 1.24 each on average; Bi2's p orbital along the axis of Vzz holds 0.97 electrons, and the two across it 1.34 each on average. These counts move charge from anions to cations, so they compare only between sites with like neighbours, and to about 0.03 electron. In our tests such counts followed large changes of a gradient, but not always those of about 10%.", "At Ba1, Ba2 and Pd, a coarser mesh of k-points may change the gradient by up to a quarter, or by 0.04 × 10²¹ V/m² where it is small."]}, "run_times": {"this_property": ["Our DFT code, r²SCAN+rVV10 single point with electric field gradients, 2 runs (10 atoms, 800 eV cutoff): 1.7 min (540 k-points) and 2.9 min (1,200 k-points) on 16 vCPUs (AMD EPYC).", "Our DFT code, r²SCAN+rVV10 single point (10 atoms, 288 k-points): 27 s on 16 vCPUs (AMD EPYC).", "Together these used 81 vCPU-minutes."]}}